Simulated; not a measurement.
{"formula": "AgZn3Al3", "space_group": "P6_3/m", "property": "orbital make-up of the electronic states", "method": {"name": "r²SCAN, with Löwdin's projections of the states", "program": "our DFT code", "known_error": "In our tests on 61 crystals, our DFT code and VASP agreed within 0.05 eV on a centre and 1 point on a share nine times in ten, but another choice of orbitals often changes a share by 10 to 60% of itself, and typically moves a centre by 0.1 eV, or by 0.3 for an early metal's d and 0.7 for a metal's p."}, "notes": ["Our DFT code projects the states on free atoms' orbitals, made orthogonal by Löwdin's method, and our own script averages over energy, so counts and shares are approximate.", "A shell's centre is the mean energy of the middle 80% of its filled states, over all its element's atoms, and its marks are the means around their 10% and 90% points. Its count includes its share of the bonds, so a formally empty shell has one too.", "In our tests against measurement (in arXiv:1505.05245 and arXiv:2007.11150), r²SCAN put the d states of Zn and Cd 1.6 to 3.2 eV too high.", "Energies are from the Fermi level, and states are counted down to −12 eV, or −17 for Zn 3d and Al 3p. A shell may have gaps between its marks, so its centre is a mean and needn't be a level. Weight in a distant band can pull a mark far out, and the centre too.", "Densities of states are of both spins, and are converged to about 5%, except beside narrow peaks and in dips. Those at the Fermi level are averaged over about 0.1 eV, so beside a steep edge they take in its tail."], "caution": "Some of these results are doubtful; see the notes after them.", "structure": {"cell": {"a": 7.285, "c": 4.749}, "sites": [["Ag", "2c", "1/3", "2/3", 0.25], ["Zn", "6h", 0.4775, 0.0988, 0.25], ["Al", "6h", 0.0488, 0.8077, 0.25]], "relaxed_in": "r²SCAN", "starting_structure": "a calculated one from the Alexandria database"}, "values": {"filled_shells": {"Ag 4d": {"electrons_per_atom": 9.8, "centre_eV": -5.9, "lower_mark_eV": -7.2, "upper_mark_eV": -4.7}, "Zn 3d": {"electrons_per_atom": 10.0, "centre_eV": -8.05, "lower_mark_eV": -8.5, "upper_mark_eV": -7.5}, "Al 3p": {"electrons_per_atom": 2.6, "centre_eV": -4.6, "lower_mark_eV": -8.9, "upper_mark_eV": -1.0}}, "states_at_the_fermi_level_per_eV_per_atom": 0.37, "mean_states_per_eV_per_atom_in_ranges_from_the_fermi_level": {"−1.5 to 0 eV": 0.28, "−0.3 to 0 eV": 0.36, "0 to 0.3 eV": 0.36, "0 to 1.5 eV": 0.35}, "shares_at_the_fermi_level_percent": {"Al 3p": 36, "Ag 4d": 3, "Zn 3d": 2, "the rest": 59}, "states_at_the_fermi_level_per_eV_per_atom_of_its_element": {"Ag 4d": 0.077, "Zn 3d": 0.013, "Al 3p": 0.32}}, "ground_state": {"method": "r²SCAN", "program": "our DFT code", "energy_above_hull_meV_per_atom": 77, "magnetic_order": "none"}, "notes_on_the_results": {"notes": ["Within 1.5 eV of the Fermi level the density of states, per eV and atom and averaged over about 0.1 eV, is highest (0.38) at +0.05 eV. Within 1.5 eV of the Fermi level it is lowest (0.18) at −0.90 eV.", "The rest of the states lies in shells that aren't named, such as most elements' outer s, or in no orbital, as between the atoms. At the Fermi level it is so large that the named shells are a poor description. Most metals' empty p shells aren't projected on, so their neighbours' counts and shares take in part of that weight."]}, "run_times": {"this_property": ["Our DFT code, r²SCAN single point with density of states (14 atoms, 288 k-points, 1,694-point k-mesh for the density of states): 18 s on 16 vCPUs (AMD EPYC)."]}}